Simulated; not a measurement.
{"formula": "La2MgNi4Ge3", "space_group": "P-4m2", "property": "relaxed structure and formation energy", "method": {"name": "r²SCAN", "program": "dft", "known_error": "On alloys and other crystals with few anions or none in our tests, it missed measured formation enthalpies by 0.05 eV per atom and volumes by 1.5% on average. Its competing phases and elements may have used any of our builds. Put on one zero, their energies agreed within 0.13 meV per atom in nine of ten, but about one magnetic run in fifty ended in another state."}, "notes": ["A learned potential took the relaxation's first steps, and DFT finished it. No distortion of lower symmetry was looked for, except any that an order of spins or orbitals brings, so the crystal may be unstable against one.", "The hull is built from a list of measured and predicted phases of these elements, in the same method. Most of those were relaxed by a learned potential and then loosely by DFT, which in a few left the potential's cell as it was.", "In our tests the cohesive energies of 22 transition metals missed by 0.4 eV per atom on average, and a compound carries its elements' errors in proportion.", "The states at the Fermi level are averaged over about 0.1 eV.", "A label such as Ni1 counts that element's sites, in the structure's order.", "Our list of phases has no other structure of this formula, so none was compared."], "caution": "Some of these results are doubtful; see the notes after them.", "values": {"formation_energy_eV_per_atom": -0.602, "energy_above_hull_meV_per_atom": 25, "cohesive_energy_eV_per_atom": 4.58, "band_gap_eV": 0.0, "states_at_fermi_level_per_eV_per_atom": 0.56, "unenhanced_sommerfeld_coefficient_mJ_per_K2_per_mol_of_atoms": 1.31, "density_g_per_cm3": 7.19, "volume_Å3_per_atom": 17.44, "magnetic_order": "none", "dimensions_of_bonding": 3, "is_polar": false, "nearest_neighbours_Å": {"Ni–Ge": 2.39, "Mg–Ni": 2.5, "La–Ni": 3.18}, "neighbours": {"La": "8 Ni (4 at 3.18 and 4 at 3.20 Å), 6 Ge (4 at 3.19 and 2 at 3.32 Å) and 2 Mg at 3.32 Å [1 more Ge at 3.59 Å]", "Mg": "4 Ni at 2.50 Å, 4 Ge at 2.96 Å and 4 La at 3.32 Å [distorted cuboctahedron]", "Ni1 and Ni2": "4 Ge at 2.42 Å, 4 Ni at 2.96 Å and 4 La at 3.18 Å", "Ni3": "3 Ge (1 at 2.39 and 2 at 2.50 Å), 2 Mg at 2.50 Å and 4 La at 3.20 Å", "Ge1": "4 Ni at 2.50 Å, 4 Mg at 2.96 Å and 4 La at 3.32 Å [distorted cuboctahedron]", "Ge2": "5 Ni (1 at 2.39 and 4 at 2.42 Å) and 4 La at 3.19 Å [1 more La at 3.59 Å]"}, "shortest_distances_of_other_pairs_Å": {"Ge–Ge": 3.81}, "lowest_mixture_of_other_formulas": [{"formula": "La3Ni4Ge4", "space_group": "Immm", "share_of_atoms": 0.55, "formation_energy_eV_per_atom": -0.739, "structure_is_by_analogy": true}, {"formula": "Mg2Ni3Ge", "space_group": "R-3m", "share_of_atoms": 0.3, "formation_energy_eV_per_atom": -0.355, "structure_is_by_analogy": true}, {"formula": "LaNiGe", "space_group": "I4_1md", "share_of_atoms": 0.15, "formation_energy_eV_per_atom": -0.765, "structure_is_by_analogy": true}], "energy_above_that_mixture_meV_per_atom": 25}, "structure": {"cell": {"a": 4.191, "c": 9.927}, "sites": [["La", "2g", 0, 0.5, 0.2593], ["Mg", "1a", 0, 0, 0], ["Ni", "1c", 0.5, 0.5, 0.5], ["Ni", "1d", 0, 0, 0.5], ["Ni", "2g", 0, 0.5, 0.862], ["Ge", "1b", 0.5, 0.5, 0], ["Ge", "2g", 0, 0.5, 0.621]], "relaxed_in": "r²SCAN", "before_relaxation": {"source": "a calculated one from the Alexandria database", "space_group": "P-4m2", "cell": {"a": 4.212, "c": 10}, "sites": [["La", "2g", 0, 0.5, 0.2589], ["Mg", "1a", 0, 0, 0], ["Ni", "1c", 0.5, 0.5, 0.5], ["Ni", "1d", 0, 0, 0.5], ["Ni", "2g", 0, 0.5, 0.8611], ["Ge", "1b", 0.5, 0.5, 0], ["Ge", "2g", 0, 0.5, 0.6216]]}}, "notes_on_the_results": {"notes": ["The formation energy is relative to double hcp La, hcp Mg, ferromagnetic fcc Ni and diamond Ge.", "No state is clearly lower than this one, of those found from eight collinear starts."]}, "run_times": {"relaxation_and_ground_state": ["The learned potential PET-OMat, first guess at the structure, which DFT may not use (10 atoms): 11 s on 4 vCPUs (AMD EPYC).", "r²SCAN single point, 12 runs: from 10 s (10 atoms, 200 k-points, light settings) to 57 s (20 atoms, 98 k-points, spin-polarised, light settings) on 4 vCPUs (AMD EPYC), summing to 4.4 min.", "r²SCAN single point, 4 runs (20 atoms, spin-polarised): from 20 s (100 k-points, light settings) to 89 s (288 k-points) on 16 vCPUs (AMD EPYC), summing to 3.1 min.", "r²SCAN relaxation, 2 runs (10 atoms, 256 k-points, spin-polarised, 4 steps): 21 to 25 s each on 16 vCPUs (AMD EPYC).", "r²SCAN single point with band energies (10 atoms, 256 k-points, bands at 126 k-points): 15 s on 16 vCPUs (AMD EPYC).", "Together these used 85 vCPU-minutes."]}}